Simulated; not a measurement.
{"formula": "RbPbF3", "space_group": "Pm-3m", "property": "infrared spectrum", "method": {"name": "r²SCAN, from the harmonic vibrations at Γ and the Born charges", "program": "dft", "known_error": "In our tests of r²SCAN on 200 measured infrared and Raman lines of 41 crystals, half of the frequencies were within 1.6% and nine in ten within 7%, soft ones worst, but no intensity was compared with a measurement."}, "notes": ["By symmetry, the optical modes are 3T1u, seen in infrared spectra alone; and T2u, seen in neither.", "The lines are at their harmonic, transverse frequencies, and a negative one is imaginary. Stability away from Γ wasn't calculated. Intensities are areas, averaged over directions and for a mole of the formula as it's written. A relative one has the largest as 100, and is null where symmetry forbids the line. Only the main shares of the kinetic energy are given.", "The values leave out spin–orbit coupling.", "The remaining notes are on the crystal's structure and ground state.", "A real form can lie above another if it is made at high pressure or temperature. DFT can also misrank two forms, as r²SCAN puts rutile above anatase, and hcp Co above bcc.", "Without spin–orbit coupling, the gap in r²SCAN of a halide of Tl or Pb is typically about 10% too narrow.", "With spin–orbit coupling a gap in r²SCAN is usually too narrow, so it needn't be nearer the real one than the gap without."], "caution": "Some of these results are doubtful; see the notes after them.", "values": {"infrared_active_lines": 3, "strongest_line_cm-1": null, "as_calculated_for_the_unstable_structure": {"strongest_line_cm-1": 183, "its_intensity_km_per_mol": 1771, "total_intensity_km_per_mol": 1881, "highest_polar_longitudinal_frequency_cm-1": 372, "lines": [{"frequency_cm-1": -93, "symmetry": "T1u", "relative_intensity": 0, "raman_active": false, "kinetic_energy": "F 85%"}, {"frequency_cm-1": -59, "symmetry": "T2u", "relative_intensity": null, "raman_active": false, "kinetic_energy": "F 100%"}, {"frequency_cm-1": 50, "symmetry": "T1u", "relative_intensity": 6, "raman_active": false, "kinetic_energy": "Rb 61%, Pb 24%, F 15%"}, {"frequency_cm-1": 183, "symmetry": "T1u", "relative_intensity": 100, "raman_active": false, "kinetic_energy": "F 84%, Pb 16%"}]}}, "structure": {"cell": {"a": 4.797}, "sites": [["Rb", "1a", 0, 0, 0], ["Pb", "1b", 0.5, 0.5, 0.5], ["F", "3c", 0, 0.5, 0.5]], "relaxed_in": "r²SCAN", "starting_structure": "a calculated one from the Materials Project"}, "ground_state": {"method": "r²SCAN", "program": "dft", "energy_above_hull_meV_per_atom": 68, "magnetic_order": "none"}, "notes_on_the_results": {"notes": ["No line or strength counts as a value, since the structure is unstable.", "The Born charges, as means over directions and each element's atoms, are 1.23 for Rb, 3.21 for Pb and −1.48 for F. A line's dipole needn't follow from the mean Born charges, since their principal values run from −3.19 to −0.63 for F.", "An imaginary frequency means that in r²SCAN the crystal would distort along that vibration. Moving the atoms along the vibration at 93i cm⁻¹ would lower the space group to P4mm, R3m or Amm2, or further, depending on how its components are combined.", "The remaining notes are on the crystal's structure and ground state.", "The crystal lies 68 meV per atom above another structure of this formula, one built by analogy with a form of CsSnF₃, in space group Pnma."]}, "run_times": {"this_property": ["r²SCAN DFPT Γ-point phonons, permittivity and Born charges with their ground state (5 atoms, 5×5×5 k-mesh, further k-points of its own for the field's response): 27 s on 4 vCPUs (AMD EPYC)."]}}